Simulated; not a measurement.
{"formula": "NaAuUSe3", "space_group": "Cmcm", "property": "orbital make-up of the electronic states", "method": {"name": "r²SCAN+rVV10, with Löwdin's projections of the states", "program": "our DFT code", "known_error": "In our tests on 61 crystals, our DFT code and VASP agreed within 0.05 eV on a centre and 1 point on a share nine times in ten, but another choice of orbitals often changes a share by 10 to 60% of itself, and typically moves a centre by 0.1 eV, or by 0.3 for an early metal's d and 0.7 for a metal's p."}, "notes": ["Our DFT code projects the states on free atoms' orbitals, made orthogonal by Löwdin's method, and our own script averages over energy, so counts and shares are approximate.", "A shell's centre is the mean energy of the middle 80% of its filled states, over all its element's atoms, and its marks are the means around their 10% and 90% points. Its count includes its share of the bonds, so a formally empty shell has one too.", "Energies are from the valence-band top, and states are counted down to −12 eV, or −17 for U 6d and Se 4p. A shell may have gaps between its marks, so its centre is a mean and needn't be a level. Weight in a distant band can pull a mark far out, and the centre too.", "In reality the 5f states of U are much changed by spin–orbit coupling and by correlation, which are left out, so their figures are only a rough guide.", "The shares of the highest filled and the lowest empty state are means over any states that are degenerate with them. Those within 0.3 eV can differ, since a flatter band nearby can outweigh that state.", "The rest of the states lies in shells that aren't named, such as most elements' outer s, or in no orbital, as between the atoms. Most metals' empty p shells aren't projected on, so their neighbours' counts and shares take in part of that weight.", "The d shell of U is wide enough to take in part of the neighbours' states, so its weight in the filled states can be too high.", "These states are calculated without spin–orbit coupling, which would split Au 5d and Se 4p, and could mix or swap the make-up of the band edges.", "The remaining notes are on the crystal's structure and ground state.", "A partly filled 5f shell has several states in r²SCAN, and a calculation can end in one that is up to 0.1 eV per atom above the lowest, with another gap and another ranking of the magnetic orders.", "The ground state's moments on uranium are the spins alone, without the orbital moments that spin–orbit coupling brings. The real moments on uranium, and their order, may be quite different, or they may vanish.", "r²SCAN puts the filled 5f levels of uranium too high and the empty ones too low, so the real gap may be much wider than r²SCAN's.", "With spin–orbit coupling a gap in r²SCAN+rVV10 is usually too narrow, so it needn't be nearer the real one than the gap without.", "r²SCAN+rVV10 can choose the wrong magnetic order, or give one to a crystal that really has none."], "caution": "The crystal's structure or ground state is in some doubt; see the notes after the results.", "structure": {"cell": {"a": 4.083, "b": 13.608, "c": 10.685}, "sites": [["Na", "4c", 0, 0.2386, 0.25], ["Au", "4c", 0, 0.5345, 0.25], ["U", "4a", 0, 0, 0], ["Se", "4c", 0, 0.9111, 0.25], ["Se", "8f", 0, 0.3578, 0.5544]], "relaxed_in": "r²SCAN+rVV10", "starting_structure": "a calculated one from the Open Quantum Materials Database"}, "values": {"filled_shells": {"Au 5d": {"electrons_per_atom": 9.5, "centre_eV": -4.41, "lower_mark_eV": -5.4, "upper_mark_eV": -1.8}, "U 6d": {"electrons_per_atom": 2.5, "centre_eV": null, "lower_mark_eV": null, "upper_mark_eV": -1.6}, "U 5f": {"electrons_per_atom": 2.9, "centre_eV": -0.72, "lower_mark_eV": -2.3, "upper_mark_eV": -0.2}, "Se 4p": {"electrons_per_atom": 4.5, "centre_eV": -2.89, "lower_mark_eV": -5.3, "upper_mark_eV": -1.1}}, "shares_within_0.3_eV_of_the_valence_band_top_percent": {"U 5f": 85, "Se 4p": 11, "Au 5d": 1, "U 6d": 1, "the rest": 1}, "shares_within_0.3_eV_of_the_conduction_band_bottom_percent": {"U 5f": 80, "Se 4p": 11, "U 6d": 4, "Au 5d": 3, "the rest": 2}, "shares_of_the_highest_filled_state_percent": {"U 5f": 83, "Se 4p": 14, "Au 5d": 1, "the rest": 1}, "shares_of_the_lowest_empty_state_percent": {"U 5f": 81, "Se 4p": 10, "Au 5d": 4, "U 6d": 3, "the rest": 2}}, "ground_state": {"method": "r²SCAN+rVV10", "program": "our DFT code", "energy_above_hull_meV_per_atom": 43, "magnetic_order": "antiferromagnetic", "kind_of_order_is_decided_in_this_method": false}, "notes_on_the_results": {"notes": ["Part of U 6d lies far down, among the s bands, which pull its lower mark down to −12.8 eV, and can pull its centre too, which comes out at −4.29 eV, so neither is given as a value.", "The remaining notes are on the crystal's structure and ground state.", "The magnetic order is undecided, since the lowest states are too close to rank with confidence.", "The gap depends on the order: in r²SCAN+rVV10 and on the same k-points, another state, with a net moment of 2.0 μB per formula unit, has a gap that is 0.06 eV narrower."]}, "run_times": {"this_property": ["Our DFT code, r²SCAN+rVV10 single point with density of states (24 atoms, 63 k-points, 336-point k-mesh for the density of states, spin-polarised): 17 min on 16 vCPUs (Intel Xeon)."]}}